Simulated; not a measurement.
{"formula": "Y2O3", "space_group": "C2/m", "property": "dielectric response", "method": {"name": "r²SCAN perturbation theory, at 0 K", "program": "dft", "known_error": "In our tests against measurements, in r²SCAN, electronic permittivities of main-group and closed-shell compounds were typically 4% too high (65 crystals), and static ones from 20 to 40 were 16% off (20, mostly measured at room temperature)."}, "notes": ["The indices and the reflectance, at normal incidence, hold well below the gap and above the vibrations, and the polarisability is by Clausius and Mossotti's relation. A single permittivity is a mean over directions, and the single index and the reflectance follow from the mean electronic permittivity. The principal indices are listed lowest first, and the birefringence is their spread.", "Tensors have x along a and y in the plane of a and b, and a Born tensor is that of the atom at its site's listed position, with a row for each direction of the field. An element's sites are numbered in the structure's order.", "The listed frequencies are harmonic, at Γ and transverse, with each degenerate set given once. Stability away from Γ wasn't calculated.", "The remaining notes are on the crystal's structure and ground state.", "A real form can lie above another if it is made at high pressure or temperature. DFT can also misrank two forms, as r²SCAN puts rutile above anatase, and hcp Co above bcc.", "The gap in r²SCAN is typically 20 to 30% too narrow, by our tests."], "caution": "The crystal's structure or ground state is in some doubt; see the notes after the results.", "values": {"static_permittivity": 20.6, "electronic_permittivity": 4.03, "ionic_permittivity": 16.6, "refractive_index": 2.01, "principal_refractive_indices": [1.983, 2.02, 2.023], "birefringence": 0.04, "reflectance_below_the_gap": 0.112, "electronic_polarisability_Å3_per_formula_unit": 8.25, "static_permittivity_tensor": [[24.0, 0, -3.9], [0, 17.4, 0], [-3.9, 0, 20.4]], "electronic_permittivity_tensor": [[3.94, 0, 0.02], [0, 4.09, 0], [0.02, 0, 4.08]], "born_charges_e": [{"site": "Y1", "mean": 3.7, "tensor": [[3.65, 0, 0.03], [0, 3.75, 0], [-0.01, 0, 3.7]]}, {"site": "Y2", "mean": 3.7, "tensor": [[3.53, 0, -0.21], [0, 3.63, 0], [-0.18, 0, 3.95]]}, {"site": "Y3", "mean": 3.76, "tensor": [[3.64, 0, 0.32], [0, 3.95, 0], [0.32, 0, 3.69]]}, {"site": "O1", "mean": -2.46, "tensor": [[-2.2, 0, 0.04], [0, -2.7, 0], [0.09, 0, -2.5]]}, {"site": "O2", "mean": -2.48, "tensor": [[-2.36, 0, 0.35], [0, -2.56, 0], [0.31, 0, -2.53]]}, {"site": "O3", "mean": -2.46, "tensor": [[-2.3, 0, -0.41], [0, -2.47, 0], [-0.44, 0, -2.63]]}, {"site": "O4", "mean": -2.49, "tensor": [[-2.72, 0, -0.07], [0, -2.29, 0], [-0.04, 0, -2.46]]}, {"site": "O5", "mean": -2.49, "tensor": [[-2.33, 0, -0.04], [0, -2.66, 0], [-0.01, 0, -2.47]]}], "infrared_active_frequencies_cm-1": [94, 95, 134, 137, 159, 208, 254, 264, 277, 299, 304, 317, 367, 379, 405, 416, 441, 474, 530, 563, 602], "permittivity_that_each_adds": [0.38, 3.4, 0.07, 0.44, 1.66, 1.42, 0.82, 2.91, 0.77, 2.12, 0.38, 0.04, 0.17, 1.04, 0.29, 0.14, 0.24, 0.15, 0.11, 0.03, 0.0], "other_optical_frequencies_cm-1": [92, 115, 131, 148, 155, 163, 198, 226, 280, 289, 303, 305, 396, 401, 428, 432, 440, 470, 501, 604, 612], "highest_polar_longitudinal_frequency_cm-1": 644}, "measured": ["Measured on Y2O3 (Ia-3): electronic permittivity 3.72 (square of refractive index).", "Measured on Y2O3 (Ia-3): electronic permittivity 3.64.", "Measured on Y2O3 (Ia-3): highest zone-centre phonon 592 cm⁻¹ (powder, Raman).", "Measured: refractive index 1.97 (B-type, at 589 nm, only one index listed).", "Measured: refractive index 1.97 (B, at 589 nm).", "Measured on Y2O3 (Ia-3): static permittivity 15 (gate dielectric).", "Measured on Y2O3 (cubic, Ia-3): static permittivity 15.", "Measured on Y2O3 (Ia-3): static permittivity 15 (approximate value)."], "structure": {"cell": {"a": 13.947, "b": 3.489, "c": 8.613, "beta": 100.2}, "sites": [["Y", "4i", 0.1353, 0, 0.4875], ["Y", "4i", 0.1906, 0, 0.137], ["Y", "4i", 0.4671, 0, 0.1866], ["O", "2a", 0, 0, 0], ["O", "4i", 0.0291, 0, 0.6569], ["O", "4i", 0.2934, 0, 0.3767], ["O", "4i", 0.3254, 0, 0.0302], ["O", "4i", 0.3724, 0, 0.7177]], "relaxed_in": "r²SCAN", "starting_structure": "a calculated one from the Materials Project"}, "ground_state": {"method": "r²SCAN", "program": "dft", "energy_above_hull_meV_per_atom": 34, "magnetic_order": "none"}, "notes_on_the_results": {"notes": ["Of the 16.6 that the ions add to the mean permittivity, 3.40 comes from the vibration at 95 cm⁻¹ (kinetic energy 63% Y and 37% O), 2.91 from that at 264 cm⁻¹ (87% O and 13% Y) and 2.12 from that at 299 cm⁻¹ (70% O and 30% Y). The lowest vibration that adds 0.1 or more is at 94 cm⁻¹ (86% Y and 14% O), and adds 0.38. The polar vibrations' mean frequency, weighted by what each adds and taken over inverse squares, is 160 cm⁻¹.", "The lowest optical vibration's kinetic energy is 88% Y and 12% O, and the highest one's 98% O.", "The structure's symmetry forbids piezoelectricity.", "The remaining notes are on the crystal's structure and ground state.", "The crystal lies 34 meV per atom above another structure of this formula, a measured one (COD 1513300) in space group Ia-3."]}, "run_times": {"this_property": ["r²SCAN DFPT Γ-point phonons, permittivity and Born charges with their ground state (15 atoms, 60 k-points, 80-point k-mesh for the field's response in a reduced basis): 14 min on 16 vCPUs (AMD EPYC)."]}}